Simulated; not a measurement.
{"material": "amorphous Al₀.₅Ta₀.₅O₁.₇₁N₀.₁₉ on monolayer MoSe₂", "family": "amorphous insulators on monolayer channels", "design": {"channel": "MoSe2", "host": "Ta", "guest": "Al", "share": 0.5, "nitrogen": 0.1}, "what": "one periodic stack of amorphous Al₀.₅Ta₀.₅O₁.₇₁N₀.₁₉ and monolayer MoSe₂, with two interfaces", "formula": "Al22Mo12Ta22H8N8O80Se24", "method": "A stack is periodic, with one perfect trigonal prismatic sheet of 12 formula units between the two faces of a film of the insulator. The film was melted and quenched alone by the learned potential PET-MAD, with every mass set to 25 u, and four hydrogens on each face, which extra anions balance (two H₂O in an oxide). Restraints kept it within 21 Å, the anions apart, and each hydrogen on an anion near its face. That potential, with D3's dispersion, laid the sheet on the film and set the stack's height. Then r²SCAN+rVV10 relaxed its atoms for up to about eight steps at Γ, and r²SCAN at one other k-point lined up the sheet and the film's middle by the potentials at their atoms. The insulator's edges are medians over 6 cells of the glass alone, which PET-MAD quenched and r²SCAN relaxed. They are from PBE0 with 1/ε∞ of exact exchange, in one snapshot of PET-MAD's zero-point and 300 K vibrations. The sheet is cut from the 2H crystal, as r²SCAN+rVV10 relaxes that. Its edges are the free sheet's in HSE06, each moved as spin–orbit coupling moves r²SCAN's. The code is our DFT code, but for the crystal, the spin–orbit shifts and the glass's ε∞, which are VASP's.", "check_against_measurements": {"summary": "This method failed its check, against 20 barriers for holes by photoemission on MoS₂ and WS₂ of one or more layers. A change of insulator was 1.31 eV off (root mean square), where 0.5 was allowed and predicting no change gives 1.28. The values were 1.0 eV off, and the worst, one each of TiO₂ and ZnO, 2.5 eV. Three changes of channel on silica were 0.95 eV off, against 0.57. Six conduction edges by internal photoemission were from 0.4 eV too low to 1.4 eV too high. These figures are from before hydrogen was tethered to the anions in the melt. The channel's gap, which the barrier for electrons subtracts, is unchecked, as are the density, the permittivity and the bonds.", "properties": {}}, "caveats": ["The barriers rest on the dipoles of the film's faces, which the potential and the assumed amount of hydrogen set, and the standard errors leave that out. The potential feels no long-range field, and nothing keeps a film unpolarised. So a stack's barriers are for the film's middle, between faces whose own can differ by 2 eV. An insulator that is grown on a sheet may meet it quite differently, and its screening of the sheet's gap isn't included.", "A stack has a gap if r²SCAN gives it over 0.3 eV at its one k-point. The others are averaged in, and the mean is unsound if they are the majority.", "By our own rule, a cell is partly crystallised if its cations' strongest Bragg peak is over half a perfect crystal's. Glassy ones have 0.15 to 0.4 of it, and some lie between.", "The hybrid's gaps of these glasses can miss those of real films by about 2 eV either way. Silica's is 9.9 eV against a measured 8.9 (Afanas'ev and Stesmans, 2000).", "The quick quench leaves defects in some films, such as molecules of water, or silicon with under four anions."], "this_stack": {"electron_barrier_ev": 0.902, "hole_barrier_ev": 2.641, "r2scan_gap_at_one_k_point_ev": 1.992}, "mean_of_all_stacks": {"electron_barrier_ev": 0.963, "hole_barrier_ev": 2.58, "percent_with_a_gap": 100.0}, "partly_crystallised": false, "strongest_bragg_peak_of_the_cations": 0.176, "closest_pair_across_without_hydrogen": {"atoms": "Se–O", "angstrom": 2.88}, "hydrogens_on_no_anion": 0, "oxygens_with_two_or_more_hydrogens": 1, "quench_ps": 14.4, "structure_from_learned_potential": {"lattice_angstrom": [[11.46, 0.0, 0.0], [-5.73, 9.924, 0.0], [0.0, 0.0, 26.173]], "sites_fractional": [["Mo", 0.1568, 0.6691, 0.0648], ["Se", 0.8265, 0.3381, 0.0005], ["Se", 0.8234, 0.336, 0.127], ["Mo", 0.3225, 0.0025, 0.0627], ["Se", 0.9915, 0.67, 0.0012], ["Se", 0.9903, 0.67, 0.1277], ["Mo", 0.1584, 0.1703, 0.0639], ["Se", 0.8246, 0.8364, 0.0012], ["Se", 0.8257, 0.8373, 0.1279], ["Mo", 0.3237, 0.5027, 0.0654], ["Se", 0.9914, 0.1702, 0.0011], ["Se", 0.9929, 0.1708, 0.127], ["Mo", 0.4914, 0.8375, 0.0654], ["Se", 0.1581, 0.5036, 0.0014], ["Se", 0.1568, 0.5026, 0.1284], ["Mo", 0.4914, 0.3371, 0.0635], ["Se", 0.1559, 0.0032, 0.9999], ["Se", 0.1588, 0.004, 0.1269], ["Mo", 0.6589, 0.6701, 0.065], ["Se", 0.3243, 0.3383, 0.0009], ["Se", 0.3255, 0.3354, 0.1276], ["Mo", 0.8257, 0.0036, 0.0645], ["Se", 0.4911, 0.6709, 0.0034], ["Se", 0.4915, 0.6702, 0.1284], ["Mo", 0.6591, 0.17, 0.063], ["Se", 0.3237, 0.8354, 0.0015], ["Se", 0.3236, 0.838, 0.1276], ["Mo", 0.8249, 0.5036, 0.0642], ["Se", 0.4914, 0.1704, 0.9997], ["Se", 0.4898, 0.1673, 0.1239], ["Mo", 0.9914, 0.8367, 0.0642], ["Se", 0.6592, 0.505, 0.001], ["Se", 0.6573, 0.5018, 0.1276], ["Mo", 0.9916, 0.3368, 0.0643], ["Se", 0.6582, 0.0018, 0.0009], ["Se", 0.6595, 0.0054, 0.1277], ["O", 0.14, 0.6598, 0.3158], ["Ta", 0.8147, 0.0234, 0.8211], ["O", 0.5255, 0.9199, 0.5158], ["O", 0.6097, 0.8247, 0.4197], ["Ta", 0.7132, 0.9919, 0.6455], ["Ta", 0.5966, 0.6582, 0.4111], ["O", 0.2504, 0.6084, 0.7088], ["O", 0.5313, 0.2546, 0.2233], ["O", 0.3612, 0.9738, 0.263], ["N", 0.6924, 0.3082, 0.6269], ["O", 0.3152, 0.3429, 0.3441], ["O", 0.7495, 0.6833, 0.8192], ["O", 0.4014, 0.2995, 0.7216], ["O", 0.5868, 0.2074, 0.7312], ["O", 0.1617, 0.2906, 0.771], ["Ta", 0.5533, 0.3052, 0.6707], ["O", 0.9495, 0.5569, 0.6497], ["O", 0.5073, 0.0274, 0.4267], ["Ta", 0.9125, 0.7884, 0.7848], ["O", 0.4205, 0.3366, 0.5219], ["O", 0.2677, 0.9219, 0.3623], ["O", 0.9741, 0.2272, 0.403], ["O", 0.7281, 0.5019, 0.5415], ["Al", 0.8975, 0.8227, 0.443], ["Ta", 0.8666, 0.5668, 0.7103], ["Ta", 0.2958, 0.8258, 0.3124], ["Al", 0.7902, 0.4664, 0.4002], ["Ta", 0.5112, 0.1517, 0.2758], ["O", 0.305, 0.9304, 0.8712], ["Al", 0.6159, 0.7003, 0.8402], ["O", 0.2161, 0.6811, 0.8067], ["Ta", 0.2446, 0.1844, 0.7533], ["O", 0.3102, 0.0345, 0.7625], ["Ta", 0.0865, 0.6605, 0.478], ["Ta", 0.4304, 0.4644, 0.5765], ["O", 0.6153, 0.0248, 0.6991], ["O", 0.4765, 0.3634, 0.6197], ["Al", 0.0373, 0.5737, 0.8225], ["O", 0.4802, 0.3447, 0.8839], ["O", 0.151, 0.0656, 0.5308], ["O", 0.7674, 0.1302, 0.7836], ["Al", 0.9848, 0.9222, 0.6741], ["Ta", 0.3711, 0.6825, 0.6527], ["O", 0.051, 0.0994, 0.337], ["O", 0.0687, 0.7056, 0.546], ["O", 0.5367, 0.4661, 0.2615], ["Ta", 0.1205, 0.2843, 0.3566], ["N", 0.9603, 0.1448, 0.861], ["N", 0.524, 0.6195, 0.341], ["O", 0.0674, 0.6412, 0.8833], ["Al", 0.5854, 0.9417, 0.45], ["Al", 0.2449, 0.9987, 0.8282], ["Al", 0.7341, 0.6506, 0.5336], ["O", 0.5281, 0.592, 0.8954], ["O", 0.3475, 0.684, 0.2608], ["O", 0.8423, 0.8038, 0.3791], ["Al", 0.7433, 0.1989, 0.7276], ["N", 0.36, 0.1275, 0.4511], ["O", 0.7795, 0.0043, 0.3454], ["O", 0.9349, 0.9972, 0.4406], ["O", 0.7561, 0.0782, 0.5831], ["O", 0.0726, 0.8788, 0.8192], ["O", 0.2982, 0.6898, 0.5879], ["O", 0.5069, 0.2594, 0.3277], ["O", 0.2575, 0.159, 0.8263], ["O", 0.8886, 0.4572, 0.3524], ["O", 0.4035, 0.1107, 0.6617], ["O", 0.1098, 0.0602, 0.7097], ["O", 0.8573, 0.3808, 0.7173], ["Al", 0.5489, 0.19, 0.4567], ["O", 0.8889, 0.3756, 0.56], ["O", 0.6665, 0.1298, 0.2744], ["O", 0.228, 0.4197, 0.8783], ["O", 0.4509, 0.8356, 0.3377], ["O", 0.3087, 0.9342, 0.5708], ["Al", 0.0492, 0.4919, 0.3399], ["Al", 0.2767, 0.9601, 0.6332], ["O", 0.8837, 0.7997, 0.558], ["Ta", 0.7403, 0.0151, 0.2797], ["O", 0.0642, 0.3931, 0.6194], ["O", 0.1027, 0.9194, 0.6258], ["O", 0.5757, 0.6234, 0.5553], ["O", 0.9054, 0.0746, 0.2459], ["Ta", 0.8915, 0.3651, 0.6405], ["O", 0.1746, 0.4811, 0.384], ["Ta", 0.275, 0.206, 0.4865], ["O", 0.43, 0.5631, 0.4442], ["Al", 0.9172, 0.1361, 0.4589], ["O", 0.8389, 0.9359, 0.6568], ["O", 0.3941, 0.5384, 0.6367], ["O", 0.5028, 0.7597, 0.7076], ["O", 0.7398, 0.7, 0.4689], ["O", 0.8384, 0.1853, 0.6723], ["O", 0.9296, 0.6047, 0.782], ["O", 0.2169, 0.3049, 0.4437], ["O", 0.3244, 0.8691, 0.6771], ["N", 0.1381, 0.5208, 0.4879], ["O", 0.2523, 0.411, 0.5513], ["N", 0.9181, 0.7603, 0.7111], ["Al", 0.6713, 0.0825, 0.5301], ["O", 0.0042, 0.4077, 0.8176], ["Al", 0.4059, 0.8529, 0.5657], ["Al", 0.3282, 0.9639, 0.4246], ["O", 0.6817, 0.481, 0.7024], ["O", 0.6237, 0.8407, 0.2615], ["Ta", 0.0743, 0.3905, 0.545], ["O", 0.3511, 0.7094, 0.8993], ["N", 0.4497, 0.6379, 0.8095], ["O", 0.6839, 0.3224, 0.4317], ["O", 0.6795, 0.8725, 0.8562], ["O", 0.616, 0.1996, 0.5224], ["O", 0.5304, 0.865, 0.6168], ["N", 0.0634, 0.3575, 0.3023], ["Ta", 0.5002, 0.4362, 0.3316], ["O", 0.927, 0.5879, 0.4409], ["O", 0.9961, 0.2234, 0.5152], ["Ta", 0.4412, 0.012, 0.7237], ["Al", 0.72, 0.3555, 0.5564], ["Al", 0.3708, 0.5744, 0.872], ["O", 0.6444, 0.5074, 0.3854], ["O", 0.445, 0.9011, 0.7765], ["Ta", 0.3757, 0.7117, 0.7644], ["Ta", 0.0889, 0.3117, 0.8329], ["O", 0.2495, 0.8033, 0.4538], ["O", 0.7454, 0.0743, 0.4722], ["Al", 0.9084, 0.9784, 0.3715], ["Al", 0.2336, 0.759, 0.8717], ["Al", 0.2483, 0.4804, 0.4432], ["O", 0.8776, 0.9375, 0.7772], ["Ta", 0.0658, 0.8729, 0.5487], ["O", 0.0412, 0.8401, 0.4745], ["Al", 0.4878, 0.7254, 0.3008], ["H", 0.2697, 0.5951, 0.2584], ["H", 0.5377, 0.3962, 0.2396], ["H", 0.0132, 0.3153, 0.2696], ["H", 0.9831, 0.0895, 0.2665], ["H", 0.5217, 0.5015, 0.896], ["H", 0.4355, 0.7867, 0.9096], ["H", 0.4847, 0.2886, 0.9104], ["H", 0.399, 0.2851, 0.8642]]}, "structure_after_r2scan": {"lattice_angstrom": [[11.46, 0.0, 0.0], [-5.73, 9.924, 0.0], [0.0, 0.0, 26.173]], "sites_fractional": [["Mo", 0.0888, 0.634, 0.064], ["Se", 0.7559, 0.302, 0.0], ["Se", 0.7567, 0.3002, 0.1271], ["Mo", 0.2544, 0.9673, 0.0629], ["Se", 0.9223, 0.6342, 0.0005], ["Se", 0.9229, 0.635, 0.1277], ["Mo", 0.0895, 0.1346, 0.0634], ["Se", 0.7552, 0.8003, 0.0005], ["Se", 0.7576, 0.803, 0.1281], ["Mo", 0.2549, 0.4669, 0.0649], ["Se", 0.9226, 0.1343, 0.9998], ["Se", 0.9232, 0.1359, 0.1263], ["Mo", 0.4221, 0.8016, 0.0647], ["Se", 0.0908, 0.4689, 0.0], ["Se", 0.0878, 0.4672, 0.1277], ["Mo", 0.4226, 0.3014, 0.0642], ["Se", 0.0878, 0.9674, 0.9996], ["Se", 0.0896, 0.9684, 0.1271], ["Mo", 0.5907, 0.6353, 0.0652], ["Se", 0.2566, 0.3022, 0.0005], ["Se", 0.2554, 0.2998, 0.1279], ["Mo", 0.7559, 0.9677, 0.0637], ["Se", 0.4227, 0.6332, 0.0031], ["Se", 0.4225, 0.6347, 0.1285], ["Mo", 0.5892, 0.1345, 0.0635], ["Se", 0.2546, 0.8002, 0.0007], ["Se", 0.2548, 0.8019, 0.1275], ["Mo", 0.7566, 0.4678, 0.0645], ["Se", 0.4227, 0.1356, 0.0], ["Se", 0.42, 0.1318, 0.1262], ["Mo", 0.9224, 0.8014, 0.0639], ["Se", 0.5909, 0.4694, 0.0017], ["Se", 0.5897, 0.4674, 0.128], ["Mo", 0.923, 0.3018, 0.063], ["Se", 0.5885, 0.9667, 0.0002], ["Se", 0.59, 0.9692, 0.1277], ["O", 0.1562, 0.6655, 0.3161], ["Ta", 0.8348, 0.0388, 0.8205], ["O", 0.541, 0.9237, 0.516], ["O", 0.6277, 0.8261, 0.421], ["Ta", 0.7289, 0.0024, 0.6461], ["Ta", 0.606, 0.6561, 0.4134], ["O", 0.2686, 0.617, 0.7096], ["O", 0.5568, 0.2549, 0.2204], ["O", 0.3854, 0.9792, 0.2636], ["N", 0.7104, 0.3186, 0.6268], ["O", 0.3369, 0.3505, 0.3441], ["O", 0.7643, 0.6946, 0.819], ["O", 0.4188, 0.3128, 0.7198], ["O", 0.6025, 0.2208, 0.7312], ["O", 0.1809, 0.3121, 0.7671], ["Ta", 0.5702, 0.3171, 0.6703], ["O", 0.9684, 0.5684, 0.6502], ["O", 0.524, 0.0323, 0.4277], ["Ta", 0.9265, 0.8003, 0.7843], ["O", 0.4375, 0.3426, 0.5214], ["O", 0.2872, 0.9276, 0.3621], ["O", 0.9926, 0.231, 0.403], ["O", 0.7458, 0.5084, 0.5413], ["Al", 0.9215, 0.8262, 0.441], ["Ta", 0.8827, 0.5787, 0.7099], ["Ta", 0.3146, 0.8295, 0.3122], ["Al", 0.8072, 0.4718, 0.4008], ["Ta", 0.5365, 0.1568, 0.2744], ["O", 0.3189, 0.9493, 0.87], ["Al", 0.6357, 0.7184, 0.8419], ["O", 0.2328, 0.6956, 0.8072], ["Ta", 0.2593, 0.2015, 0.7511], ["O", 0.3266, 0.0519, 0.7622], ["Ta", 0.1027, 0.6663, 0.4783], ["Ta", 0.4483, 0.4738, 0.575], ["O", 0.6292, 0.0382, 0.6981], ["O", 0.4948, 0.3734, 0.6185], ["Al", 0.053, 0.5876, 0.8229], ["O", 0.4898, 0.3596, 0.884], ["O", 0.17, 0.0723, 0.5312], ["O", 0.784, 0.1423, 0.7828], ["Al", 0.0012, 0.9331, 0.6735], ["Ta", 0.3885, 0.6905, 0.6536], ["O", 0.0805, 0.1108, 0.3379], ["O", 0.0856, 0.7107, 0.5463], ["O", 0.5566, 0.4702, 0.2611], ["Ta", 0.1414, 0.2916, 0.3574], ["N", 0.9849, 0.162, 0.8583], ["N", 0.5436, 0.624, 0.3428], ["O", 0.0804, 0.6609, 0.8822], ["Al", 0.6016, 0.9444, 0.4497], ["Al", 0.2577, 0.0166, 0.8273], ["Al", 0.7526, 0.6574, 0.5318], ["O", 0.5469, 0.6133, 0.8972], ["O", 0.3669, 0.6923, 0.2635], ["O", 0.8906, 0.8167, 0.3759], ["Al", 0.758, 0.21, 0.7272], ["N", 0.376, 0.1329, 0.4508], ["O", 0.8047, 0.0053, 0.3464], ["O", 0.9536, 0.0004, 0.4411], ["O", 0.7712, 0.0855, 0.5833], ["O", 0.0871, 0.8936, 0.8178], ["O", 0.3144, 0.6972, 0.5891], ["O", 0.531, 0.2675, 0.3257], ["O", 0.2659, 0.1754, 0.8241], ["O", 0.9057, 0.4612, 0.3537], ["O", 0.4225, 0.1215, 0.6607], ["O", 0.1256, 0.0732, 0.7084], ["O", 0.8715, 0.3912, 0.717], ["Al", 0.5652, 0.1951, 0.4569], ["O", 0.9048, 0.3811, 0.5603], ["O", 0.691, 0.1336, 0.2769], ["O", 0.2484, 0.4389, 0.8774], ["O", 0.4676, 0.8393, 0.3407], ["O", 0.3233, 0.9403, 0.5712], ["Al", 0.0666, 0.4977, 0.3399], ["Al", 0.2931, 0.9698, 0.6335], ["O", 0.9006, 0.8051, 0.5571], ["Ta", 0.7643, 0.0185, 0.2811], ["O", 0.0804, 0.4015, 0.6199], ["O", 0.1186, 0.928, 0.6259], ["O", 0.5932, 0.6315, 0.5521], ["O", 0.925, 0.074, 0.2447], ["Ta", 0.9096, 0.3764, 0.6412], ["O", 0.1911, 0.4875, 0.3847], ["Ta", 0.2916, 0.2117, 0.4863], ["O", 0.441, 0.5656, 0.4469], ["Al", 0.9337, 0.1383, 0.4586], ["O", 0.8552, 0.9469, 0.6565], ["O", 0.4188, 0.5516, 0.6361], ["O", 0.5202, 0.7728, 0.7085], ["O", 0.7614, 0.7052, 0.4665], ["O", 0.8546, 0.1958, 0.6726], ["O", 0.9459, 0.6171, 0.7811], ["O", 0.2331, 0.3105, 0.4431], ["O", 0.3378, 0.8799, 0.6788], ["N", 0.1509, 0.524, 0.4887], ["O", 0.2683, 0.4171, 0.5516], ["N", 0.9335, 0.7716, 0.7103], ["Al", 0.6872, 0.0865, 0.5296], ["O", 0.0227, 0.4228, 0.8176], ["Al", 0.4217, 0.8599, 0.5661], ["Al", 0.3446, 0.9676, 0.4245], ["O", 0.6974, 0.4937, 0.7012], ["O", 0.6427, 0.8453, 0.2639], ["Ta", 0.0882, 0.3939, 0.5455], ["O", 0.3649, 0.7297, 0.8995], ["N", 0.4684, 0.6569, 0.811], ["O", 0.7006, 0.3287, 0.4328], ["O", 0.7042, 0.8906, 0.8573], ["O", 0.6322, 0.204, 0.5226], ["O", 0.5446, 0.8746, 0.6175], ["N", 0.0837, 0.365, 0.3028], ["Ta", 0.5209, 0.4388, 0.331], ["O", 0.9422, 0.5948, 0.4419], ["O", 0.012, 0.2274, 0.5151], ["Ta", 0.4561, 0.0256, 0.7244], ["Al", 0.7361, 0.3609, 0.5563], ["Al", 0.3894, 0.596, 0.8744], ["O", 0.661, 0.5112, 0.3864], ["O", 0.4633, 0.9161, 0.7768], ["Ta", 0.3929, 0.7268, 0.7654], ["Ta", 0.1125, 0.3307, 0.831], ["O", 0.2672, 0.8061, 0.4539], ["O", 0.7617, 0.0766, 0.4721], ["Al", 0.939, 0.9862, 0.371], ["Al", 0.2476, 0.7781, 0.8721], ["Al", 0.2603, 0.4841, 0.4443], ["O", 0.8944, 0.9499, 0.7759], ["Ta", 0.0838, 0.8791, 0.549], ["O", 0.0644, 0.8477, 0.4748], ["Al", 0.5072, 0.7318, 0.3033], ["H", 0.2912, 0.6039, 0.2575], ["H", 0.5607, 0.4038, 0.2382], ["H", 0.0343, 0.3196, 0.2702], ["H", 0.0074, 0.0914, 0.2618], ["H", 0.5399, 0.5229, 0.8984], ["H", 0.4352, 0.7968, 0.9211], ["H", 0.492, 0.3021, 0.9105], ["H", 0.4081, 0.3014, 0.8646]]}, "definitions": "The barrier for holes is the channel's valence edge less the insulator's, and that for electrons is the insulator's conduction edge less the channel's. By our own rule, the glass's valence edge passes over one filled level for every 20 anions, which in oxides usually puts it 0.2 to 0.7 eV under the highest, and with nitrogen can put it further. Its conduction edge passes over up to as many empty levels that are spread over fewer than ten atoms.", "run_times": ["r²SCAN and HSE06 on the channel in our DFT code, 2 runs (3 to 12 atoms): 10 to 58 s each on 16 vCPUs (AMD EPYC).", "melt, quench and vibrations of the glass with PET-MAD, 6 runs (110 atoms): 1,590 to 1,681 s each on 4 vCPUs (AMD EPYC).", "r²SCAN relaxation of the glass in our DFT code, 6 runs (110 atoms): 153 to 321 s each on 16 vCPUs (AMD EPYC, Intel Xeon).", "levels of the glass in our DFT code, once with HSE06 and twice with dielectric-dependent PBE0, 6 runs (110 atoms): 190 to 351 s each on 16 vCPUs (AMD EPYC).", "melt and quench of the film with PET-MAD, 16 runs (140 atoms): 858 to 1,289 s each on 4 vCPUs (Intel Xeon).", "relaxation of the sheet on the film with PET-MAD and D3, 16 runs (176 atoms): 309 to 745 s each on 4 vCPUs (AMD EPYC, Intel Xeon).", "r²SCAN+rVV10 relaxation of the stack in our DFT code, 16 runs (176 atoms): 89 to 219 s each on 16 vCPUs (AMD EPYC, Intel Xeon)."]}